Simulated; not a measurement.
{"formula": "TiMn4Sn", "space_group": "F-43m", "property": "electric field gradients and quadrupole couplings", "method": {"name": "r²SCAN", "program": "dft", "known_error": "In our tests on 74 crystals, none a known magnet or with a U, 83 quadrupole couplings lay typically 10% from the measured ones, but small ones can be far off, and in four salts with nearly degenerate d orbitals Fe's Mössbauer splittings were mostly 1.6 to 3 times too large."}, "notes": ["The gradients are for atoms at rest. Vzz is the tensor's principal value of largest size. A coupling is the size of eQVzz/h, for the isotope's tabulated quadrupole moment Q (Stone, IAEA, INDC(NDS)-0833, 2021).", "Spin–orbit coupling is left out, which can move the gradients at and beside Sn. In our tests it moved some heavy elements' by next to nothing, and Bi's in Bi₂Se₃ by over half.", "The gradients are those of the magnetic state, whose order, uneven filling of the orbitals or slight distortion can give a site a gradient or an asymmetry that the structure's symmetry forbids. Where it makes a site's atoms differ, the largest is given. An NQR line leaves out the hyperfine field of that order, which would split it.", "The remaining notes are on the crystal's structure and ground state.", "r²SCAN can give a metal moments that are too large, or that the real one lacks, and can choose the wrong order."], "caution": "Some of these results are doubtful; see the notes after them.", "structure": {"cell": {"a": 7.05}, "sites": [["Ti", "4a", 0, 0, 0], ["Mn", "16e", 0.6243, 0.6243, 0.6243], ["Sn", "4c", 0.25, 0.25, 0.25]], "relaxed_in": "r²SCAN", "starting_structure": "a calculated one from the Alexandria database"}, "values": {"sites": {"Ti": {"Vzz_1e21_V_per_m2": -1.46, "asymmetry": 0.0, "isotope": "49Ti", "quadrupole_coupling_size_MHz": 8.7, "highest_NQR_line_MHz": 1.87}, "Mn": {"Vzz_1e21_V_per_m2": -5.12, "asymmetry": 0.52, "Vzz_axis": "at 44° to its shortest bond (to Mn)", "isotope": "55Mn", "quadrupole_coupling_size_MHz": 40.9, "highest_NQR_line_MHz": 11.7}, "Sn": {"Vzz_1e21_V_per_m2": -1.9, "asymmetry": 0.0}}}, "ground_state": {"method": "r²SCAN", "program": "dft", "energy_above_hull_meV_per_atom": 125, "magnetic_order": "antiferromagnetic"}, "notes_on_the_results": {"notes": ["By Löwdin's projections, Mn's d orbitals hold 5.85 electrons, and dxy + dx²−y² − (dxz + dyz)/2 − dz² is −0.11, with z along the axis of Vzz. These counts move charge from anions to cations, so they compare only between sites with like neighbours, and to about 0.03 electron. A positive imbalance makes Vzz more positive, but uneven p orbitals, which aren't counted, often outweigh it.", "At Ti and Sn, a coarser mesh of k-points may change the gradient by up to a quarter, or by 0.04 × 10²¹ V/m² where it is small.", "The remaining notes are on the crystal's structure and ground state.", "In its magnetic order, a distortion strains the crystal by up to 0.5% and shifts atoms by up to 0.03 Å, which is averaged out in the structure that is given."]}, "run_times": {"this_property": ["r²SCAN single point with electric field gradients, 2 runs (12 atoms, spin-polarised): 18 s (490 k-points) and 47 s (1,134 k-points) on 16 vCPUs (AMD EPYC).", "r²SCAN single point (12 atoms, 490 k-points, spin-polarised): 28 s on 16 vCPUs (AMD EPYC).", "Together these used 25 vCPU-minutes."]}}